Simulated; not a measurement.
{"formula": "Mo15S19", "space_group": "P6_3/m", "property": "pair of antisites", "of": {"defect": "Mo and S on each other's sites", "ends_as": "another defect, in which an exchanged atom lies far from the site that it was given", "charge": 0}, "method": {"name": "r²SCAN supercell, relaxed in a fixed cell", "program": "dft", "known_error": "It wasn't checked against measurement; in our tests larger cells changed it by up to 0.52 eV, and may change it by more where the two atoms aren't neighbours or leave their sites."}, "notes": ["Two nearby atoms of unlike elements, from among Mo and S, were exchanged in a ferromagnetic supercell of 68 atoms that repeats every 9.2 Å, and all atoms were relaxed in the fixed cell.", "An element's sites are numbered in the order in which the structure lists them."], "caution": "Some of these results are doubtful; see the notes after them.", "structure": {"cell": {"a": 9.248, "c": 19.111}, "sites": [["Mo", "6h", 0.161, 0.5053, 0.25], ["Mo", "12i", 0.0157, 0.1738, 0.0632], ["Mo", "12i", 0.1733, 0.6814, 0.1302], ["S", "4e", 0, 0, 0.1598], ["S", "4f", "1/3", "2/3", 0.0337], ["S", "6h", 0.0392, 0.6896, 0.25], ["S", "12i", 0.0158, 0.3793, 0.1434], ["S", "12i", 0.0264, 0.3147, 0.5468]], "relaxed_in": "r²SCAN", "starting_structure": "a measured one from the Crystallography Open Database"}, "values": {"energy_to_exchange_two_nearby_atoms_eV": 3.77}, "ground_state": {"method": "r²SCAN", "program": "dft", "energy_above_hull_meV_per_atom": 73, "magnetic_order": "ferromagnetic", "kind_of_order_is_decided_in_this_method": false}, "notes_on_the_results": {"notes": ["The cheapest pair that stays exchanged is Mo3–S2 (2.41 Å), whose exchange takes 3.77 eV.", "The exchanged S ends 1.5 Å and the exchanged Mo ends 2.2 Å from the site that it was given, so the energy is that of what the swap turns into, and not of a plain pair of antisites. The distances that shorten by 0.4 Å or more, to under 3.6 Å, are 1 Mo–Mo from 3.15 to 2.65 Å, 1 Mo–S from 3.50 to 2.24 Å, 1 Mo–S from 2.69 to 2.28 Å, 1 Mo–S from 3.43 to 2.38 Å, 1 Mo–S from 4.04 to 2.47 Å, 1 Mo–Mo from 4.04 to 2.95 Å and 7 more, which may include new bonds. In all, 2 S and 3 Mo move by 0.7 to 2.2 Å.", "A learned potential (PET-OMat) gave DFT its first guesses, and found no other low minimum by pushing the atoms around this pair, leaving aside any in which it goes back. Also relaxed: Mo2–S5 (2.45 Å), 0.29 eV higher; Mo1–S4 (4.31 Å) from a pushed guess, 0.71 eV higher; Mo1–S4 (4.31 Å) from its first guess, 0.96 eV higher; Mo1–S1 (4.48 Å), 0.99 eV higher; Mo3–S1 (4.04 Å), 1.11 eV higher. Part of that comparison is only on the relaxation's coarser k-points. Mo1–S3 (2.44 Å), Mo3–S3 (2.62 Å), Mo3–S4 (2.43 Å), Mo2–S1 (2.40 Å), Mo2–S5 (2.44 Å), Mo1–S4 (2.40 Å) and Mo3–S4 (2.46 Å) don't count, since on relaxing one of the two atoms goes back to its own site. But the exchange of Mo1–S3 (2.44 Å) then leaves another defect, with an atom of Mo 2.6 Å from the nearest Mo site. That takes only about 1.6 eV, on the relaxation's k-points and with no further check, so the crystal may disorder more easily than its swap suggests. Further pairs were relaxed only with that potential, which puts Mo2–S2 (4.04 Å), Mo1–S3 (2.47 Å), Mo1–S2 (4.41 Å) and 16 more higher, though it can misrank them, but can't rule out Mo2–S3 (4.62 Å) and Mo3–S3 (4.47 Å). The relaxation kept any symmetry that the pair has, which may be all that stops its atoms from going back.", "The remaining notes are on the crystal's structure and ground state.", "The magnetic order is undecided, since the lowest states are too close to rank with confidence. DFT often gives a metal weak moments that the real one lacks, so this one's may not be real."]}, "run_times": {"this_property": ["The learned potential PET-OMat, relaxations of a supercell with an antisite pair, 2 runs (68 atoms): 85 s (21 defect positions) and 2.9 min (12 defect positions) on 16 vCPUs.", "r²SCAN relaxation in a fixed cell, 18 runs (68 atoms, 18 k-points, spin-polarised): from 4.7 min (9 steps) to 28 min (43 steps) on 16 vCPUs (AMD EPYC), summing to 4.2 h.", "r²SCAN single point, 28 runs (68 atoms): from 48 s (18 k-points, spin-polarised) to 33 min (147 k-points, spin-polarised) on 16 vCPUs (AMD EPYC), summing to 2.8 h.", "Together these used 113 vCPU-hours.", "Its runs, timed or not, include those on the perfect crystal."]}}